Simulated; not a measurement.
{"formula": "BaRh2Zn", "space_group": "Pmmn", "property": "Bader charges", "method": {"name": "r²SCAN, with Bader's analysis of the density", "program": "our DFT code", "known_error": "In our tests on over 100 crystals, our DFT code's and VASP's mean charges of an element differed by 0.01 e in the median, and by about 0.3 e at most, in perchlorates, where our DFT code's match a calculation with all the electrons."}, "notes": ["A Bader charge is not an oxidation state: in a salt it's usually smaller, and in an alloy it also counts how the atoms share the space.", "Our own script averages the atoms' charges, and gives any maximum of the density on a bond between two like atoms of a non-metal or metalloid to those atoms.", "Electrons between the atoms, as in an electride, count as an atom's unless the density has a maximum there."], "caution": "The crystal's structure or ground state is in some doubt; see the notes after the results.", "structure": {"origin_choice": 2, "cell": {"a": 4.433, "b": 7.384, "c": 5.8}, "sites": [["Ba", "2a", 0.25, 0.25, 0.0953], ["Rh", "4e", 0.25, 0.0734, 0.5654], ["Zn", "2b", 0.25, 0.75, 0.4157]], "relaxed_in": "r²SCAN", "starting_structure": "a calculated one from the Alexandria database"}, "values": {"mean_charges_e": {"Ba": 1.24, "Rh": -0.68, "Zn": 0.11}, "mean_basin_volumes_Å3": {"Ba": 30.0, "Rh": 23.5, "Zn": 17.9}}, "ground_state": {"method": "r²SCAN", "program": "our DFT code", "energy_above_hull_meV_per_atom": 50, "magnetic_order": "ferromagnetic", "kind_of_order_is_decided_in_this_method": false}, "notes_on_the_results": {"notes": ["The remaining notes are on the crystal's structure and ground state.", "The crystal lies 50 meV per atom above another structure of this formula, one from Alexandria in space group R-3m.", "The magnetic order is undecided, since the lowest states are too close to rank with confidence. DFT often gives a metal weak moments that the real one lacks, so this one's may not be real."]}, "run_times": {"this_property": ["Our DFT code, r²SCAN single point with Bader charges (8 atoms, 480 k-points, spin-polarised): 33 s on 16 vCPUs (Intel Xeon)."]}}